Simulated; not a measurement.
{"property": "migration barrier of a dopant or an impurity", "host": "La2O3", "host_structure": "hexagonal", "guest": "In", "defect": "interstitial In", "charge": 3, "unpaired_electrons": 0, "choice_of_charge": "A rough first look in r²SCAN tried the charges +3 and +1. This one was taken as the lowest of those over part of the gap. It needn't be the stable one at a given Fermi level.", "definition": "The highest point of the lowest path that was found on which the guest can travel without end in at least one direction, counted from the defect's lowest form (a form is a relaxed local minimum), at a fixed charge and spin. As for diffusion in equilibrium, the path needn't pass through that form, though a guest that starts there has to get out of it first. The guest may take a host atom's site while that atom stays beside it (within 3.3 Å for the lowest form, unless the path has a lower one, and about 4.7 Å on the way, or 0.3 Å more in the larger cell). It leaves out the energy to form the defect, and any trapping at others.", "method": "Plane-wave PAW DFT in our DFT code, on the host's r²SCAN lattice, with the supercell fixed and all atoms free. Forms were relaxed from many starts and joined by climbing-image elastic bands, in r²SCAN at 420 eV, in 90 sites with one mean-value k-point. The search then went on from its low forms and hops in 240 sites with the Γ point. In all it took 81 relaxations and 53 bands in r²SCAN. r²SCAN's barrier is from single points on the deciding structures, at 520 eV with one mean-value k-point. HSE06's adds to each of those the change from r²SCAN to HSE06 in the 240-site cell, where both relaxed the forms and the bands. That change is first tried in 90 sites, but this defect distorts too much of so small a cell. HSE06 had no search of its own. The barrier has no spin polarisation. Single points at 420 eV, with the searches' k-points, then tested the lowest form and the highest saddle against r²SCAN's triplet and, if that lay under 2.5 eV above, against a start with opposite spins. Warnings about magnetism can come from those. A charged cell has a uniform background, and no correction, which would nearly cancel in a barrier. There is no zero-point, thermal, spin–orbit or added dispersion term.", "known_errors": "Against measured barriers of interstitials, r²SCAN missed 13 in covalent semiconductors, mostly silicon, by 0.11 eV on average (at worst 0.75 too low); 5 of H, Li and He in TiO₂, SnO₂ and In₂O₃ by 0.42 eV on average (at worst 1.15 too low); and 10 loosely measured ones, most in nitrides, by 0.43 eV on average (at worst 1.15 too low). HSE06 did about as well. None was of a halogen or in HfO₂, ZrO₂ or Al₂O₃, and a measured barrier can include trapping or be along a harder direction. The search can miss a lower form or path. A second one, with other random starts and twice the effort, moved 3 of 97 barriers by over 0.1 eV. VASP, on the same structures, came within 0.02 eV of 18 r²SCAN barriers of closed-shell defects in hosts with a gap, on average, and 0.11 at worst.", "migration_barrier_eV": {"r2SCAN": 1.45, "HSE06": 1.34}, "r2SCAN_barrier_is_for_travel": "within the (0 0 1) plane", "directions": {"about": "These are r²SCAN's as relaxed, and those by extent count from form A. Directions and planes are in the conventional cell, and stand for their equivalents, which together may span more dimensions than one path does. All but the lowest had a lighter search, and so are upper bounds.", "r2SCAN_barriers_by_extent_of_travel_eV": {"within the (0 0 1) plane": 1.44, "in all three dimensions": 2.76}}, "path": {"about": "Structures and energies here are r²SCAN's as relaxed, before the final single points, and energies count from form A. A letter stands for all of a form's copies by symmetry, and a hop may be taken either way. Up to five of the lowest forms are listed, with those on the path. Other atoms than those named may lie well off their sites.", "forms": {"A": {"r2SCAN_energy_eV": 0.0, "is": "In between the sites. Nearest to the guest are 6 O at 2.23 Å."}, "B": {"r2SCAN_energy_eV": 1.06, "is": "In 0.9 Å from a site of O, with a displaced O atom 2.0 Å from it. Nearest to the guest are 4 O at 1.97 to 2.05 Å."}, "C": {"r2SCAN_energy_eV": 1.16, "is": "In between the sites, with a displaced La atom 3.1 Å from it. Nearest to the guest are 5 O at 2.08 to 2.22 Å."}, "D": {"r2SCAN_energy_eV": 1.45, "is": "In between the sites, with a displaced La atom 3.1 Å from it. Nearest to the guest are 4 O at 2.05 to 2.14 Å."}, "E": {"r2SCAN_energy_eV": 2.05, "is": "In between the sites. Nearest to the guest are 5 O at 2.11 to 2.20 Å."}}, "hops": [{"hop": 1, "between": ["B", "A"], "largest_moves": "In by 2.3 Å and O by 1.1 Å", "r2SCAN_energies_along_it_eV": [1.06, 1.13, 1.21, 1.44, 1.0, 0.48, 0.18, 0.03, 0.0], "is_the_highest": true}], "a_sequence_of_hops_that_repeats": [1, 1], "at_the_highest_saddle": "Nearest to the guest are 3 O at 1.99 to 2.09 Å and 1 O at 2.30 Å."}, "r2SCAN_as_relaxed_by_sites_in_the_supercell_eV": {"90": 1.49, "240": 1.44, "90, for the larger cell's form and saddle": 1.5}, "structures": {"about": "The cells are the host's r²SCAN ones. The atoms are those within 4.5 Å of the guest, in Å from it, as r²SCAN relaxed them. The saddle needn't lie beside the lowest form.", "space_group": "P-3m1 (164)", "conventional_cell_ang": [[3.936, 0.0, 0.0], [-1.968, 3.408, 0.0], [0.0, 0.0, 6.124]], "supercell_ang": [[15.743, 0.0, 0.0], [-7.872, 13.634, 0.0], [0.0, 0.0, 18.372]], "lowest_form": ["In 0.00 0.00 0.00", "O 1.73 -1.00 0.98", "O 1.73 1.00 -0.98", "O 0.00 -2.00 -0.98", "O 0.00 2.01 0.98", "O -1.74 -1.00 0.98", "O -1.74 1.01 -0.98", "La -2.13 1.23 1.84", "La 0.00 -2.46 1.85", "La 2.12 1.23 1.85", "La -2.13 -1.22 -1.85", "La 0.00 2.45 -1.86", "La 2.12 -1.23 -1.86", "O -0.01 0.00 3.32", "O -0.01 0.00 -3.32"], "highest_saddle": ["In 0.00 0.00 0.00", "O 0.26 -0.53 1.90", "O 0.36 1.31 -1.49", "O -1.28 -1.48 -0.75", "O 1.75 -1.32 -0.67", "O -1.26 2.27 0.78", "La 0.41 -0.88 -2.64", "La 0.46 1.91 2.32", "La -1.79 -1.96 1.82", "La 2.34 -1.84 1.71", "O 2.14 2.68 0.91", "La -1.63 2.71 -1.64", "O -1.78 0.30 -3.25", "O -3.56 -0.74 0.91", "O -1.95 0.62 3.30", "La 2.31 2.75 -1.55", "La -3.55 -0.69 -1.55", "O -3.55 1.58 -0.90", "O 2.50 0.26 -3.26", "O 2.57 0.63 3.18", "La -3.52 1.56 1.56", "O 4.21 -0.73 0.89", "O 0.34 -3.16 -3.06", "O 0.30 -3.16 3.12", "O -1.67 -4.04 0.87", "La 4.16 -0.67 -1.53"]}, "warnings_in_any_run_including_those_set_aside": {"cutoff_below_recommended": "The cutoff of 420 eV is below the recommended 500 eV.", "neb_end_point": "The first end point has a residual force of 0.573 eV/Å, so the barrier from this end point is underestimated."}, "run_times": ["a first look at one charge, with several r²SCAN relaxations side by side, in our DFT code (91 atoms): 236 s on 16 vCPUs (AMD EPYC).", "a stretch of the search, which is many r²SCAN relaxations and elastic bands, in our DFT code, 4 runs (91 to 241 atoms): 1,864 to 6,498 s each on 16 vCPUs (AMD EPYC, Intel Xeon).", "r²SCAN single point, in our DFT code, 2 runs (91 atoms): 37 s each on 16 vCPUs (AMD EPYC).", "r²SCAN single point, at the higher cutoff and on the finer mesh, in our DFT code, 2 runs (241 atoms): 145 to 282 s each on 16 vCPUs (AMD EPYC, Intel Xeon).", "relaxations in r²SCAN and then in HSE06, in our DFT code (91 atoms): 303 s on 16 vCPUs (Intel Xeon).", "elastic bands in r²SCAN and then in HSE06, with their ends' relaxations, in our DFT code (91 atoms): 930 s on 16 vCPUs (AMD EPYC).", "HSE06 single point, in our DFT code (91 atoms): 101 s on 16 vCPUs (AMD EPYC).", "r²SCAN single points that test a closed shell against spin-polarised states, in our DFT code, 3 runs (91 to 241 atoms): 95 to 426 s each on 16 vCPUs (AMD EPYC).", "relaxations in r²SCAN and then in HSE06, in the larger supercell, in our DFT code (241 atoms): 356 s on 16 vCPUs (Intel Xeon).", "elastic bands in r²SCAN and then in HSE06, with their ends' relaxations, in the larger supercell, in our DFT code (241 atoms): 15,258 s on 16 vCPUs (Intel Xeon).", "HSE06 single point, in the larger supercell, in our DFT code (241 atoms): 426 s on 16 vCPUs (Intel Xeon)."]}